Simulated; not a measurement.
{"formula": "PdInGa3", "space_group": "P2_1/m", "property": "orbital make-up of the electronic states", "method": {"name": "r²SCAN, with Löwdin's projections of the states", "program": "our DFT code", "known_error": "In our tests on 61 crystals, our DFT code and VASP agreed within 0.05 eV on a centre and 1 point on a share nine times in ten, but another choice of orbitals often changes a share by 10 to 60% of itself, and typically moves a centre by 0.1 eV, or by 0.3 for an early metal's d and 0.7 for a metal's p."}, "notes": ["Our DFT code projects the states on free atoms' orbitals, made orthogonal by Löwdin's method, and our own script averages over energy, so counts and shares are approximate.", "A shell's centre is the mean energy of the middle 80% of its filled states, over all its element's atoms, and its marks are the means around their 10% and 90% points. Its count includes its share of the bonds, so a formally empty shell has one too.", "Energies are from the Fermi level, and states are counted down to −12 eV, or −17 for In 5s, In 5p, Ga 4s and Ga 4p. A shell may have gaps between its marks, so its centre is a mean and needn't be a level. Weight in a distant band can pull a mark far out, and the centre too.", "Densities of states are of both spins, and are converged to about 5%, except beside narrow peaks and in dips. Those at the Fermi level are averaged over about 0.1 eV, so beside a steep edge they take in its tail.", "The rest of the states lies in shells that aren't named, such as most elements' outer s, or in no orbital, as between the atoms. Most metals' empty p shells aren't projected on, so their neighbours' counts and shares take in part of that weight.", "These states are calculated without spin–orbit coupling, which would split In 5p."], "values": {"filled_shells": {"Pd 4d": {"electrons_per_atom": 9.2, "centre_eV": -4.05, "lower_mark_eV": -5.7, "upper_mark_eV": -2.4}, "In 5s": {"electrons_per_atom": 1.2, "centre_eV": -4.86, "lower_mark_eV": -8.7, "upper_mark_eV": -1.1}, "In 5p": {"electrons_per_atom": 1.7, "centre_eV": -3.85, "lower_mark_eV": -8.9, "upper_mark_eV": -0.6}, "Ga 4s": {"electrons_per_atom": 1.1, "centre_eV": -6.15, "lower_mark_eV": -9.9, "upper_mark_eV": -1.2}, "Ga 4p": {"electrons_per_atom": 2.0, "centre_eV": -4.05, "lower_mark_eV": -8.6, "upper_mark_eV": -0.8}}, "states_at_the_fermi_level_per_eV_per_atom": 0.28, "mean_states_per_eV_per_atom_in_ranges_from_the_fermi_level": {"−1.5 to 0 eV": 0.36, "−0.3 to 0 eV": 0.3, "0 to 0.3 eV": 0.28, "0 to 1.5 eV": 0.34}, "shares_at_the_fermi_level_percent": {"Ga 4p": 42, "Ga 4s": 20, "In 5p": 16, "Pd 4d": 10, "In 5s": 7, "the rest": 4}, "states_at_the_fermi_level_per_eV_per_atom_of_its_element": {"Pd 4d": 0.15, "In 5s": 0.098, "In 5p": 0.23, "Ga 4s": 0.095, "Ga 4p": 0.19}}, "structure": {"cell": {"a": 6.325, "b": 3.832, "c": 8.085, "beta": 110.88}, "sites": [["Pd", "2e", -0.0014, 0.25, 0.2497], ["In", "2e", 0.3512, 0.25, 0.8429], ["Ga", "2e", 0.4227, 0.25, 0.3474], ["Ga", "2e", 0.8336, 0.25, 0.9012], ["Ga", "2e", 0.8527, 0.25, 0.5165]], "relaxed_in": "r²SCAN", "starting_structure": "a calculated one from the Alexandria database"}, "ground_state": {"method": "r²SCAN", "program": "our DFT code", "energy_above_hull_meV_per_atom": 54, "magnetic_order": "none"}, "notes_on_the_results": {"notes": ["Within 1.5 eV of the Fermi level the density of states, per eV and atom and averaged over about 0.1 eV, is highest (0.41) at −1.20 eV. Within 1.5 eV of the Fermi level it is lowest (0.27) at +0.35 eV."]}, "run_times": {"this_property": ["Our DFT code, r²SCAN single point with density of states (10 atoms, 270 k-points, 1,683-point k-mesh for the density of states): 50 s on 16 vCPUs (AMD EPYC)."]}}